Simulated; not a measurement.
{"formula": "Mg8IrZn2", "space_group": "Imm2", "property": "Mössbauer parameters", "of": {"nucleus": "193Ir"}, "method": {"name": "r²SCAN", "program": "our DFT code", "known_error": "In our tests its isomer shifts missed 7 measured ones by 0.12 mm/s on average, of a range of 2.5, but none was in an alloy."}, "notes": ["The parameters are for atoms at rest. They are calculated with harder PAW data than usual. Velocities are for the γ ray of 73 keV. The splitting has the sign of eQVzz, for the ground level's tabulated quadrupole moment Q of +751 mb (Stone, IAEA, INDC(NDS)-0833, 2021).", "The isomer shift is against Ir metal, from the density at the nucleus by a straight line that is fitted to the measured shifts of 7 sites. So few sites make the known error itself unsure, and five of them are complex ions, which we calculated in salts of our own choice. We have compared this nucleus's splitting with measurement in only one oxide, where they agreed.", "Spin–orbit coupling is left out, which can move the gradients at and beside Ir. In our tests it moved some heavy elements' by next to nothing, and Bi's in Bi₂Se₃ by over half.", "In our repeats, our DFT code's and VASP's largest splittings of this nucleus differed by over a quarter in 8 of 34 crystals.", "Where the asymmetry is near 1, the signs and Vzz's axis say little."], "values": {"sites": {"Ir": {"isomer_shift_mm_per_s": 0.57}}}, "structure": {"cell": {"a": 4.514, "b": 14.175, "c": 6.639}, "sites": [["Mg", "2a", 0, 0, 0], ["Mg", "2b", 0, 0.5, 0.1707], ["Mg", "4d", 0, 0.1544, 0.6345], ["Mg", "4d", 0, 0.1992, 0.1305], ["Mg", "4d", 0, 0.3982, 0.8074], ["Ir", "2a", 0, 0, 0.4016], ["Zn", "4d", 0, 0.3412, 0.4092]], "relaxed_in": "r²SCAN", "starting_structure": "a calculated one from the Alexandria database"}, "ground_state": {"method": "r²SCAN", "program": "our DFT code", "energy_above_hull_meV_per_atom": 54, "magnetic_order": "none"}, "notes_on_the_results": {"notes": ["At Ir, a coarser mesh of k-points changes the quadrupole splitting by 0.17 mm/s.", "By Löwdin's projections, Ir's d orbitals hold 8.85 electrons, and dxy + dx²−y² − (dxz + dyz)/2 − dz² is −0.02, with z along the axis of Vzz. These counts move charge from anions to cations, so they compare only between sites with like neighbours, and to about 0.03 electron. A positive imbalance makes Vzz more positive, but uneven p orbitals, which aren't counted, often outweigh it."]}, "run_times": {"this_property": ["Our DFT code, r²SCAN single point with electric field gradients (11 atoms, 960 k-points, 800 eV cutoff): 63 s on 16 vCPUs (AMD EPYC).", "Our DFT code, r²SCAN single point with electric field gradients (11 atoms, 432 k-points, 800 eV cutoff): 2.0 min on 4 vCPUs (AMD EPYC).", "Our DFT code, r²SCAN single point (11 atoms, 480 k-points): 19 s on 16 vCPUs (AMD EPYC).", "Together these used 30 vCPU-minutes."]}}